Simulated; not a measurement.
{"formula": "Ca3Ni8Pt", "space_group": "R-3m", "property": "electric field gradients and quadrupole couplings", "method": {"name": "r²SCAN", "program": "our DFT code", "known_error": "These runs use our DFT code's usual PAW data, as the ground state did."}, "notes": ["The gradients are for atoms at rest. Vzz is the tensor's principal value of largest size. A coupling is the size of eQVzz/h, for the isotope's tabulated quadrupole moment Q (Stone, IAEA, INDC(NDS)-0833, 2021). A site's number counts its element's sites in the structure's order.", "Spin–orbit coupling is left out, which can move the gradients at and beside Pt. In our tests it moved some heavy elements' by next to nothing, and Bi's in Bi₂Se₃ by over half.", "We haven't compared a gradient at Pt with measurement, so the known error doesn't cover it.", "The gradients are those of the magnetic state, whose order, uneven filling of the orbitals or slight distortion can give a site a gradient or an asymmetry that the structure's symmetry forbids. Where it makes a site's atoms differ, the largest is given. An NQR line leaves out the hyperfine field of that order, which would split it.", "The remaining notes are on the crystal's structure and ground state.", "r²SCAN can give a metal moments that are too large, or that the real one lacks, and can choose the wrong order."], "caution": "Some of these results are doubtful; see the notes after them.", "values": {"sites": {"Ca1": {"Vzz_1e21_V_per_m2": 2.83, "asymmetry": 0.0, "isotope": "43Ca", "quadrupole_coupling_size_MHz": 2.79, "highest_NQR_line_MHz": 0.597}, "Ca2": {"Vzz_1e21_V_per_m2": 0.97, "asymmetry": 0.0, "isotope": "43Ca", "quadrupole_coupling_size_MHz": 0.953, "highest_NQR_line_MHz": 0.204}, "Ni1": {"Vzz_1e21_V_per_m2": 1.49, "asymmetry": 0.0, "isotope": "61Ni", "quadrupole_coupling_size_MHz": 5.85, "highest_NQR_line_MHz": 2.92}, "Ni2": {"Vzz_1e21_V_per_m2": -1.28, "asymmetry": 0.71, "isotope": "61Ni", "quadrupole_coupling_size_MHz": 5.0, "highest_NQR_line_MHz": 2.71}, "Pt": {"Vzz_1e21_V_per_m2": -34.1, "asymmetry": 0.0, "Vzz_axis": "along c"}}}, "structure": {"cell": {"a": 4.965, "c": 24.689}, "sites": [["Ca", "3a", 0, 0, 0], ["Ca", "6c", 0, 0, 0.1387], ["Ni", "6c", 0, 0, 0.3325], ["Ni", "18h", 0.1665, 0.8335, 0.2554], ["Pt", "3b", 0, 0, 0.5]], "relaxed_in": "r²SCAN", "starting_structure": "a calculated one from the Open Quantum Materials Database"}, "ground_state": {"method": "r²SCAN", "program": "our DFT code", "energy_above_hull_meV_per_atom": 0, "magnetic_order": "ferromagnetic", "kind_of_order_is_decided_in_this_method": false}, "notes_on_the_results": {"notes": ["By Löwdin's projections in our DFT code, Pt's d orbitals hold 9.11 electrons, and dxy + dx²−y² − (dxz + dyz)/2 − dz² is +0.12, with z along the axis of Vzz. These counts move charge from anions to cations, so they compare only between sites with like neighbours, and to about 0.03 electron. A positive imbalance makes Vzz more positive, but uneven p orbitals, which aren't counted, often outweigh it.", "The gradient at Pt is what is left of large parts that cancel.", "The gradient at Ni1 and Ni2 is less sure than the known error says. In our repeats of gradients over 0.3 × 10²¹ V/m² that passed our other checks, our DFT code's and VASP's sizes differed by over a quarter at 17 of 48 sites of Ni, against 4% of the sites of most other elements.", "At Ca1, Ca2, Ni1 and Ni2, a coarser mesh of k-points may change the gradient by up to a quarter, or by 0.04 × 10²¹ V/m² where it is small.", "The remaining notes are on the crystal's structure and ground state.", "The magnetic order is undecided, since the lowest states are too close to rank with confidence."]}, "run_times": {"this_property": ["Our DFT code, r²SCAN single point with electric field gradients (12 atoms, 1,323 k-points, spin-polarised): 1.9 min on 16 vCPUs (Intel Xeon).", "Our DFT code, r²SCAN single point with electric field gradients on a coarser k-mesh as a check (12 atoms, 500 k-points, spin-polarised): 1.7 min on 4 vCPUs (Intel Xeon).", "Our DFT code, r²SCAN single point (12 atoms, 512 k-points, spin-polarised): 36 s on 16 vCPUs (AMD EPYC).", "Together these used 46 vCPU-minutes."]}}